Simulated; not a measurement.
{"property": "core-level binding energies and their shifts (XPS)", "surface": "hydroxylated anatase TiO₂(001), with 4.7 terminal OH per nm²", "species": "What this step leaves on the surface.", "step": "First ligand exchange, on hydroxylated anatase TiO₂(001), with 4.7 terminal OH per nm²: ZnEt₂ binds at O–H and loses Et as C₂H₆", "equation": "O–H* + ZnEt₂ → O–ZnEt* + C₂H₆", "notation": "A star marks what is bound to the surface. Et is ethyl.", "molecules": ["ZnEt₂, diethylzinc (DEZ)", "C₂H₆, ethane"], "structure_from": "r²SCAN+rVV10 in our DFT code relaxed it, after a search with a learned potential. In that functional the step's energy is -1.85 eV, where a negative one is downhill. That doesn't show that the step occurs, and the product may have lower forms.", "series": ["Core levels after a step on several surfaces: ZnEt₂ binds at X–H and loses Et as C₂H₆, changing the surface"], "slab": "The slab was cut from the bulk crystal, with 4 trilayers, of which the lowest 2 are held. Split water has opened every third row of its Ti–O–Ti bridges, at places that were sought with the learned potential PET-MAD and ranked in r²SCAN+rVV10. Its back has the same ending, which is held too. Here its cell has 78 O, 36 Ti, 16 H, Zn and 2 C in all, on 1.28 nm², which makes 0.78 of the added species per nm². The spacing of the opened rows is this cell's, and the slab leaves out the real clean face's reconstruction. One OH in six gives no hydrogen bond.", "definition": "A binding energy is the energy that takes one electron out of that atom's core shell, with the other electrons relaxed and the nuclei held, as in the main line of an X-ray photoelectron spectrum (XPS). It counts from the clean face's vacuum level, with the substrate's own lines held where they are on the clean face, as spectra are aligned in practice. A measured spectrum counts from the sample's Fermi level, and so lies several eV lower, so it's the distances between the lines here, the substrate's included, that compare with one. A shift is this line less the other, so that a positive one is a higher binding energy. Its initial-state part is the change in the depth of the shell's Kohn–Sham level without a hole, and its final-state part is the rest, which is negative where the hole is better screened. Satellites, multiplets and vibrations are left out.", "method": "Plane-wave PAW DFT in VASP 6.6.1, in r²SCAN, HSE06 and PBEsol, all on that one structure, with a cutoff of 450 eV, real-space projectors, Gaussian smearing of 0.05 eV, a shifted 2×2 mesh, and the Coulomb kernel cut off across the vacuum. The PAW files are O, Ti_sv, H, Zn and C. Each energy is the difference of two self-consistent total energies, with and without the hole (ΔSCF). The hole is spherical and has no spin, and the rest of the core is frozen. The runs have no spin. The electron leaves the slab. Our own classical correction turns the thin slab, with a hole in every cell, into a thick solid with one hole. It treats the hole as a charge in a layered dielectric (after Komsa and Pasquarello, Phys. Rev. Lett. 110, 095505, 2013), whose permittivity is the slab's own answer to a field in r²SCAN. With a hole the bands' fillings are held, with few or no empty bands, so VASP's warnings of too few bands and of their order are expected. The energy is minimised until a step gains under 3 meV, or for at most 16 steps (twice, if those still gain over 30), in PBEsol from the ground state's orbitals, and then in each other functional from the last one's. That aims at the state which grows out of the ground state, though where the hole pulls an empty level down, electrons can drift into it. HSE06 took one point of that mesh, plus r²SCAN's change from there to the whole mesh. Charges are Bader's, from critic2, and count the hole's own. They're only a rough guide to a shift, since a hole makes its atom's basin swell, and the border between two atoms of one element moves easily. So a species' gain of Bader electrons overstates what the hole draws from the slab, most of all where its atom is bonded to the surface. A bond here is a distance within about 0.4 Å of the sum of two covalent radii.", "scale": "The calculation gives only differences, so each functional is made to match one measured line of each element, which no shift depends on: Zn 2p3/2 at 1021.8 eV from the Fermi level in zinc (as given by the X-Ray Data Booklet), with HSE06 made to match r²SCAN on ZnMe2 gas instead; C 1s at 290.84 eV in CH4 gas (as given by Wang and Chong, 2025); O 1s at 539.9 eV in H2O gas (as given by Ozaki et al., 2016); Ti 2p3/2 at 453.8 eV from the Fermi level in titanium (as given by the X-Ray Data Booklet), with HSE06 made to match r²SCAN on TiCl4 gas instead. ", "known_errors": "Our lab check was on OH, water and small molecules on oxides, half of them on TiO₂. r²SCAN missed 14 measured shifts between two lines of one element in one sample by 0.30 eV on average, or 11% of their mean size (HSE06 by 0.31 eV and PBEsol by 0.29 eV), and by 1.1 at most, and had the right sign in 14 of the 14 of 0.2 eV or more. It missed 4 distances between lines of unlike elements by 0.34 eV on average, or 0.16% (HSE06 by 0.26 eV and PBEsol by 0.53 eV), and by 0.5 at most. That met our own marks. It had no case like this one, with such a species on this sort of substrate, so these values' errors may be larger. The scale of Zn and Ti is set in a metallic crystal, and carries over to other materials less well. On such scales r²SCAN's binding energies of gases were off from measurements by -0.1 to +0.1 eV for Sn, -1.2 to -0.3 eV for Ti, -1.1 to -0.3 eV for Cr, +0.3 to +0.4 eV for Fe and +0.2 to +0.9 eV for Co (at most 0.3%), and no other element was tested. A distance between such a line and another element's has that error too, and shifts between like compounds should be surer. On the molecules by which we chose the PAW files, r²SCAN's shifts differed on average from those of all-electron PySCF, whose whole core relaxes, by 0.14 eV for Zn (6%; 3 molecules; 0.29 eV in the final-state part alone), 0.05 eV for C (1%; 10 molecules; 0.03 eV in the final-state part alone), 0.03 eV for O (2%; 8 molecules; 0.05 eV in the final-state part alone) and 0.09 eV for Ti (3%; 3 molecules; 0.10 eV in the final-state part alone). In tests on a few insulators and semiconductors, a line moved by 0.03 eV on average and 0.16 at most with the holes twice as far apart, at the same coverage (21 holes, in PBEsol); by 0.03 eV on average and 0.10 at most with a thicker slab (9 holes, in PBEsol); by 0.01 eV on average and 0.08 at most with a finer k-mesh (15 holes, in PBEsol); by 0.03 eV on average and 0.13 at most with a cutoff of 600 eV and exact projectors (9 holes, in r²SCAN). Between our thin slabs of one compound, the distance of the substrate's own lines from each other varies by up to about 0.4 eV (0.7 in SrTiO₃). No shift of a surface species from a free molecule was checked against measurements, and such a one also has the error of the face's vacuum level. The lines are for this coverage, and include the field of the species in the other cells. In three PBEsol tests outside metals, a quarter of the coverage moved a line by 0.14 to 0.37 eV, or 14 to 27% of the species' change to the vacuum level. A line also depends on its structure: bonds 0.02 Å shorter moved one molecule's Hf 4f by 0.22 eV.", "substrate": {"about": "Its own lines are of a hole on one atom near the clean slab's middle, which is only 5 Å under its outermost atoms, moved by their initial-state shifts to the mean of that element's atoms there.", "binding_energy_eV": {"Ti 2p3/2": {"r²SCAN": 463.5, "HSE06": 463.84, "PBEsol": 463.03}, "O 1s": {"r²SCAN": 535.65, "HSE06": 535.76, "PBEsol": 535.69}}, "standard_deviation_of_those_atoms'_levels_in_r²SCAN_eV": {"Ti": 0.06, "O": 0.12}, "electronic_permittivity_in_the_slab's_middle_in_r²SCAN": 5.6, "change_of_the_vacuum_level_from_the_clean_face's_in_r²SCAN_eV": -0.05}, "lines": [{"line": "Zn 2p3/2", "atom": "Zn1", "which_is": "Zn in C2H5Zn, bonded to C, and to 2 O of the surface", "atoms_like_it_with_itself": 1, "bond_lengths_ang": {"C": [1.93], "surface O": [1.9, 2.12]}, "height_over_the_clean_face's_outermost_heavy_atom_ang": 1.1, "binding_energy_eV": {"r²SCAN": 1027.39, "HSE06": 1027.44, "PBEsol": 1027.31}, "shifts": [{"from": "free ZnEt2's Zn bonded to 2 C", "eV": {"r²SCAN": -1.03, "HSE06": -0.97, "PBEsol": -1.05}, "initial-state_part_in_r²SCAN_eV": -0.01, "final-state_part_in_r²SCAN_eV": -1.02}], "in_r²SCAN": {"bader_charge_without_and_with_the_hole_e": [1.02, 1.59], "species'_gain_of_bader_electrons_with_the_hole": 0.22, "correction_for_the_hole's_images_already_included_eV": 2.81}}, {"line": "C 1s", "atom": "C2", "which_is": "C in C2H5Zn, bonded to 2 H, C and Zn", "atoms_like_it_with_itself": 1, "bond_lengths_ang": {"H": [1.09, 1.09], "C": [1.53], "Zn": [1.93]}, "height_over_the_clean_face's_outermost_heavy_atom_ang": 2.9, "binding_energy_eV": {"r²SCAN": 288.89, "HSE06": 288.87, "PBEsol": 289.06}, "shifts": [{"from": "free ZnEt2's C bonded to 2 H, C and Zn", "eV": {"r²SCAN": -0.56, "HSE06": -0.59, "PBEsol": -0.56}, "initial-state_part_in_r²SCAN_eV": 0.47, "final-state_part_in_r²SCAN_eV": -1.03}], "in_r²SCAN": {"bader_charge_without_and_with_the_hole_e": [-0.28, -1.12], "species'_gain_of_bader_electrons_with_the_hole": 0.16, "correction_for_the_hole's_images_already_included_eV": 3.07}}, {"line": "C 1s", "atom": "C3", "which_is": "C in C2H5Zn, bonded to 3 H and C", "atoms_like_it_with_itself": 1, "bond_lengths_ang": {"H": [1.09, 1.09, 1.09], "C": [1.53]}, "height_over_the_clean_face's_outermost_heavy_atom_ang": 3.0, "binding_energy_eV": {"r²SCAN": 289.6, "HSE06": 289.6, "PBEsol": 289.64}, "shifts": [{"from": "free ZnEt2's C bonded to 3 H and C", "eV": {"r²SCAN": -0.77, "HSE06": -0.78, "PBEsol": -0.77}, "initial-state_part_in_r²SCAN_eV": 0.14, "final-state_part_in_r²SCAN_eV": -0.91}], "in_r²SCAN": {"bader_charge_without_and_with_the_hole_e": [-0.02, -1.07], "species'_gain_of_bader_electrons_with_the_hole": 0.1, "correction_for_the_hole's_images_already_included_eV": 3.12}}, {"line": "O 1s", "atom": "O4", "which_is": "surface O bonded to H and Ti, and to Zn of the species", "atoms_like_it_with_itself": 1, "bond_lengths_ang": {"H": [1.01], "Ti": [1.84], "species Zn": [2.12]}, "hydrogen_bonds": ["donated to O, 1.54 Å from the H"], "height_over_the_clean_face's_outermost_heavy_atom_ang": -0.1, "binding_energy_eV": {"r²SCAN": 536.58, "HSE06": 536.6, "PBEsol": 536.57}, "shifts": [{"from": "the substrate's own line", "eV": {"r²SCAN": 0.93, "HSE06": 0.85, "PBEsol": 0.88}, "initial-state_part_in_r²SCAN_eV": 0.03, "final-state_part_in_r²SCAN_eV": 0.9}], "in_r²SCAN": {"bader_charge_without_and_with_the_hole_e": [-1.26, -0.8], "correction_for_the_hole's_images_already_included_eV": 2.52}}, {"line": "O 1s", "atom": "O5", "which_is": "surface O bonded to Ti, and to Zn of the species", "atoms_like_it_with_itself": 1, "bond_lengths_ang": {"Ti": [1.75], "species Zn": [1.9]}, "hydrogen_bonds": ["accepted from O, 1.58 Å from the H"], "height_over_the_clean_face's_outermost_heavy_atom_ang": -0.1, "binding_energy_eV": {"r²SCAN": 535.65, "HSE06": 535.65, "PBEsol": 535.77}, "shifts": [{"from": "the substrate's own line", "eV": {"r²SCAN": 0.0, "HSE06": -0.1, "PBEsol": 0.08}, "initial-state_part_in_r²SCAN_eV": -0.37, "final-state_part_in_r²SCAN_eV": 0.37}], "in_r²SCAN": {"bader_charge_without_and_with_the_hole_e": [-1.12, -0.71], "correction_for_the_hole's_images_already_included_eV": 2.52}}], "agreement_of_the_functionals": {"shifts_whose_sign_they_agree_on": 4, "shifts_whose_sign_they_disagree_on": 0, "other_shifts_within_0.1_eV_of_zero_in_one_or_more": 1, "their_mean_span": "0.08 eV, or 12% of the shifts' mean size"}, "clean_face's_top_atoms'_binding_energies_in_r²SCAN_eV": ["O bonded to H and Ti, 0.1 Å deep: 536.17", "O bonded to H and Ti, 0.1 Å deep: 536.97", "O bonded to 2 Ti, 0.9 Å deep: 535.73", "O bonded to 3 Ti, 1.9 Å deep: 535.79", "O bonded to 3 Ti, 3.5 Å deep: 535.63"], "structure": {"about": "In Å, with z along the outward normal. The atoms with lines are numbered, and the rest of the species and the slab's nearest atoms follow.", "cell_ang": [[11.325, 0.0, 0.0], [0.0, 11.325, 0.0], [0.0, 0.0, 26.0]], "atoms": ["Zn1 0.00 0.00 0.00", "C2 -0.53 0.55 1.77", "C3 -2.04 0.74 1.91", "O4 -1.70 -0.39 -1.21", "O5 1.42 -0.31 -1.22", "H -2.58 -0.19 1.71", "H -2.31 1.06 2.92", "H -2.42 1.49 1.22", "H 0.00 1.49 2.00", "H -0.16 -0.18 2.49", "H -1.97 -1.36 -1.20", "H 1.66 -1.87 -1.20", "Ti 1.68 0.72 -2.62", "Ti -2.07 0.67 -2.66", "O -2.47 -2.81 -1.34", "O 1.73 -2.87 -1.23", "O -0.20 0.66 -3.16", "O 1.71 2.41 -1.96", "O -2.13 2.34 -2.02", "O 3.58 0.46 -3.06", "H -3.41 -2.81 -1.10", "O -3.97 0.32 -3.02", "H 4.55 -0.28 -0.57", "O 1.69 0.20 -4.62", "O -2.10 0.22 -4.60"]}, "run_times": ["the ground state of a slab in VASP, in PBEsol and then r²SCAN, with its answer to a field (133 atoms): 3,083 s on 16 vCPUs (AMD EPYC).", "the ground state of a slab in VASP, in PBEsol and then r²SCAN and then HSE06 (133 atoms): 3,920 s on 16 vCPUs (AMD EPYC).", "a core hole of a slab in VASP, in PBEsol and then r²SCAN, 5 runs (133 atoms): 546 to 1,045 s each on 16 vCPUs (AMD EPYC, Intel Xeon).", "a core hole of a slab in VASP, in PBEsol and then r²SCAN and then HSE06, 5 runs (133 atoms): 2,148 to 3,819 s each on 16 vCPUs (AMD EPYC)."]}